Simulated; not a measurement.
{"formula": "LaOS", "space_group": "Cmce", "property": "lattice thermal conductivity", "of": {"temperature_K": 600}, "method": {"name": "the phonons' Boltzmann equation with three-phonon, four-phonon and isotope scattering, and wave-like tunnelling between branches, on forces from r²SCAN", "program": "The DFT code, phono3py 4.13 and FourPhonon 1.3, with our own scripts for the force constants", "known_error": "In our test of r²SCAN near 300 K on 7 crystals with such strongly damped phonons, it was typically a factor of 1.4 from the measured value, and mostly too low."}, "notes": ["The conductivity is a mean over directions, for the perfect lattice as it is at 0 K, whether or not that survives to this temperature.", "The force constants were fitted to the forces in 118 randomly displaced supercells, with Born charges found by perturbation theory with r²SCAN.", "The strongest bonds set the cubic forces' share, which says little of a loosely held atom.", "The carriers' medians are weighted by the heat that each mode carries, and that of the free path needn't be the product of the other two. These medians follow whichever modes still carry the heat, so more scattering can raise them.", "Branches are counted from the lowest at each wavevector.", "The phonons' mesh has 810 wavevectors, and a listed mode's share of the heat is that of all its equivalent wavevectors together. The modes nearest Γ also stand for the longer waves that the mesh misses, so their shares, and those of the lowest frequencies, depend on the mesh.", "Tunnelling between branches is in the conductivity, and is left out of the shares of the heat and of the medians.", "The grains' walls are taken to scatter every phonon. The values by axis within one grain have the bulk crystal's tunnelling.", "Wavevectors q are in the reciprocal axes of the conventional cell.", "The remaining notes are on the crystal's structure and ground state.", "The gap in r²SCAN is typically 20 to 30% too narrow, by our tests."], "caution": "Some of these results are doubtful; see the notes after them.", "structure": {"cell": {"a": 13.271, "b": 5.95, "c": 5.945}, "sites": [["La", "8d", 0.1612, 0, 0], ["O", "8e", 0.25, 0.2442, 0.25], ["S", "8f", 0, 0.1247, 0.625]], "relaxed_in": "r²SCAN", "starting_structure": "a measured one from the Crystallography Open Database"}, "values": {"conductivity_W_per_m_K": 3.0, "conductivity_by_axis_W_per_m_K": {"a": 1.9, "b": 3.6, "c": 3.5}, "isotopically_pure_conductivity_W_per_m_K": 3.0, "conductivity_in_100_nm_grains_W_per_m_K": 2.3, "conductivity_by_axis_within_one_100_nm_grain_W_per_m_K": {"a": 1.3, "b": 2.9, "c": 2.8}, "frequency_below_which_heat_is_carried_in_100_nm_grains_cm-1": {"50%": 76, "90%": 323}, "percent_of_heat_by_the_lowest_three_branches_in_100_nm_grains": 58, "lattice_thermal_diffusivity_mm2_per_s": 1.5, "isochoric_heat_capacity_MJ_per_m3_K": 2.05, "heat_carriers": {"median_free_path_nm": 14, "median_speed_km_per_s": 2.8, "median_lifetime_ps": 5.0, "percent_of_heat_capacity_that_carries_half_the_heat": 1.3}, "frequency_below_which_heat_is_carried_cm-1": {"50%": 61, "90%": 303}, "percent_of_heat_by_frequency_cm-1": {"0 to 50": 38, "50 to 100": 34, "100 to 150": 10, "150 to 200": 4, "200 to 250": 1, "250 to 300": 2, "300 to 350": 5, "350 to 400": 2, "over 400": 3}, "percent_of_heat_by_branch": {"1": 16, "2": 25, "3": 27, "4": 2, "5": 2, "6": 3, "7 to 36": 25}, "modes_that_carry_the_most_heat": [{"branch": 3, "at": "q = (1/5, 0, 0)", "equivalent_wavevectors": 2, "frequency_cm-1": 26, "speed_km_per_s": 5.1, "lifetime_ps": 74, "percent_of_heat": 4.7}, {"branch": 3, "at": "q = (0, 0, 1/9)", "equivalent_wavevectors": 2, "frequency_cm-1": 35, "speed_km_per_s": 5.5, "lifetime_ps": 33, "percent_of_heat": 3.2}, {"branch": 3, "at": "q = (0, 1/9, 0)", "equivalent_wavevectors": 2, "frequency_cm-1": 35, "speed_km_per_s": 5.5, "lifetime_ps": 30, "percent_of_heat": 3.0}, {"branch": 3, "at": "q = (0, 1/9, 1/9)", "equivalent_wavevectors": 4, "frequency_cm-1": 50, "speed_km_per_s": 5.5, "lifetime_ps": 16, "percent_of_heat": 2.6}, {"branch": 3, "at": "q = (1/5, 1/9, 1/9)", "equivalent_wavevectors": 8, "frequency_cm-1": 54, "speed_km_per_s": 5.0, "lifetime_ps": 8.1, "percent_of_heat": 1.9}, {"branch": 1, "at": "q = (1/5, 1/9, 0)", "equivalent_wavevectors": 4, "frequency_cm-1": 23, "speed_km_per_s": 3.0, "lifetime_ps": 38, "percent_of_heat": 1.7}, {"branch": 1, "at": "q = (1/5, 0, 1/9)", "equivalent_wavevectors": 4, "frequency_cm-1": 24, "speed_km_per_s": 3.0, "lifetime_ps": 37, "percent_of_heat": 1.7}, {"branch": 2, "at": "q = (0, 1/9, 1/9)", "equivalent_wavevectors": 4, "frequency_cm-1": 27, "speed_km_per_s": 2.9, "lifetime_ps": 35, "percent_of_heat": 1.6}], "heat_capacity_weighted_anharmonic_linewidth_percent_of_frequency": 4.7, "cubic_forces_at_classical_thermal_displacements_percent_of_harmonic": 23, "four_phonon_percent_of_heat_carrying_phonons_scattering": 9, "tunnelling_percent_of_conductivity": 11}, "ground_state": {"method": "r²SCAN", "program": "dft", "energy_above_hull_meV_per_atom": 0, "magnetic_order": "none"}, "notes_on_the_results": {"notes": ["The conductivity would be 10% higher without four-phonon scattering, and unchanged in the relaxation-time approximation.", "Our own correction for the longest sound waves, which phono3py's mesh samples poorly, gives 10% of the conductivity.", "Tunnelling isn't calculated again for the mean values without four-phonon scattering, with one isotope of each element and in grains, but is held at 0.32 W/(m K).", "By the fitted force constants, the lowest optical mode at Γ is 110 cm⁻¹, with 73% of its kinetic energy on S and 26% on La; and the lowest mode of the waves that double the cell, at the zone-boundary point q = (1, 0, 0), is 44 cm⁻¹, moving the atoms mostly along c, with 89% of its kinetic energy on La and 10% on O.", "At 600 K its phonons are strongly damped. Heat then also shifts their frequencies, which is left out, and can change the value by a third or more.", "A separate calculation of its harmonic spectrum, by frozen waves, found no imaginary mode at its own wavevectors."]}, "run_times": {"this_property": ["Drawing of randomly displaced supercells: 2 s on 4 vCPUs (AMD EPYC).", "r²SCAN single point, 114 runs: from 8 s (48 atoms, 6 k-points) to 29 s (60 atoms, 12 k-points) on 16 vCPUs (AMD EPYC), summing to 29 min.", "r²SCAN single point, 8 runs (36 atoms): from 17 s to 26 s (both of those: 2×2×2 k-mesh) on 4 vCPUs (AMD EPYC), summing to 3.0 min.", "r²SCAN DFPT permittivity and Born charges with their ground state (12 atoms, 64 k-points, further k-points of its own for the field's response): 27 s on 16 vCPUs (AMD EPYC).", "phono3py and FourPhonon, phonon Boltzmann transport with three-phonon scattering and randomly sampled four-phonon processes, after a fit of force constants to given forces (12 atoms, 810 three-phonon q-points): 5.7 min on 16 vCPUs (AMD EPYC).", "Together these used 9.6 vCPU-hours."]}}